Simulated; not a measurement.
{"series": "Loss of an alkene from NHEt in M(NHEt)(NMe2)3, in the gas", "what_changes": "the central atom, M", "about": "These values are gathered from the members' own records, and the series may have further members that aren't given here. A pair of members is compared in the methods that have both. The methods disagree on it if two put it in opposite orders, each by more than any stated margin, and it's otherwise too close to tell if one is within that margin. Signs are counted likewise. A percentage is null where the mean size is within the margin. Agreement between methods doesn't show that they're right.", "quantities": [{"quantity": "the reaction's enthalpy at 298 K, in kJ/mol", "methods_and_checks": ["Single points, in Gaussian bases, on PBE0-D3(BJ) structures, with shared vibrational and spin–orbit terms. CCSD(T) is in a triple-zeta basis, with MP2's correction to quadruple zeta. A member may never have been made. The check that follows covers only the members that are marked as within it. On 16 measured enthalpies of reductive elimination (of H2, CH4, SiH4 or a halogen, mostly from groups 13 and 14), ωB97M-V is off by a mean of 11 kJ/mol (3.7%), and passes the marks that were set beforehand."], "members": [{"member": "Ti(NHEt)(NMe2)3", "ωB97M-V": 68.6, "PBE0-D3(BJ)": 84.9, "r²SCAN-D4": 75.2, "ωB97M(2)": 72.2, "CCSD(T)": 68.0}, {"member": "Zr(NHEt)(NMe2)3", "ωB97M-V": 65.6, "PBE0-D3(BJ)": 82.0, "r²SCAN-D4": 71.9, "ωB97M(2)": 68.6, "CCSD(T)": 64.3}, {"member": "Hf(NHEt)(NMe2)3", "ωB97M-V": 65.0, "PBE0-D3(BJ)": 80.7, "r²SCAN-D4": 70.1, "ωB97M(2)": 68.5, "CCSD(T)": 63.3}, {"member": "Si(NHEt)(NMe2)3", "ωB97M-V": 70.0, "PBE0-D3(BJ)": 83.4, "r²SCAN-D4": 73.2, "ωB97M(2)": 70.8, "CCSD(T)": 65.6}], "agreement": {"margin": 4.0, "all methods": {"on_each_member's_sign": {"agree": 4, "disagree": 0}, "on_each_pair's_order": {"agree": 0, "disagree": 0, "too_close_to_tell": 6}}, "PBE0-D3(BJ) against ωB97M-V": {"on_each_member's_sign": {"agree": 4, "disagree": 0}, "on_each_pair's_order": {"agree": 0, "disagree": 0, "too_close_to_tell": 6}, "mean_difference": 15.5, "mean_absolute_difference_as_percent_of_the_mean_size": 23.0, "mean_absolute_difference_in_changes_between_members_as_percent_of_their_mean_size": null}, "r²SCAN-D4 against ωB97M-V": {"on_each_member's_sign": {"agree": 4, "disagree": 0}, "on_each_pair's_order": {"agree": 0, "disagree": 0, "too_close_to_tell": 6}, "mean_difference": 5.3, "mean_absolute_difference_as_percent_of_the_mean_size": 7.9, "mean_absolute_difference_in_changes_between_members_as_percent_of_their_mean_size": null}, "ωB97M(2) against ωB97M-V": {"on_each_member's_sign": {"agree": 4, "disagree": 0}, "on_each_pair's_order": {"agree": 0, "disagree": 0, "too_close_to_tell": 6}, "mean_difference": 2.73, "mean_absolute_difference_as_percent_of_the_mean_size": 4.0, "mean_absolute_difference_in_changes_between_members_as_percent_of_their_mean_size": null}, "CCSD(T) against ωB97M-V": {"on_each_member's_sign": {"agree": 4, "disagree": 0}, "on_each_pair's_order": {"agree": 0, "disagree": 0, "too_close_to_tell": 6}, "mean_difference": -2.0, "mean_absolute_difference_as_percent_of_the_mean_size": 3.0, "mean_absolute_difference_in_changes_between_members_as_percent_of_their_mean_size": null}}}, {"quantity": "the saddle point's enthalpy over the separate reactants at 298 K, in kJ/mol", "methods_and_checks": ["Single points, in Gaussian bases, on PBE0-D3(BJ) structures, with shared vibrational and spin–orbit terms. CCSD(T) is in a triple-zeta basis, with MP2's correction to quadruple zeta. A member may never have been made. The check that follows covers only the members that are marked as within it. A check on 9 measured activation energies (of β-hydride elimination from alkyls of B, Al and Ga, and of the decay of SiH4, Si2H6 and GeH4) missed its marks, as only 5 gave a saddle in PBE0. With ωB97M-V added for such saddles, 9 of the same cases give one, and ωB97M-V is off by a mean of 10 kJ/mol (6.3%), and most on Si2H6, whose saddle lies under its products. Its changes between like molecules are 83% off, and too few are clear for a verdict."], "members": [{"member": "Ti(NHEt)(NMe2)3", "ωB97M-V": 272.1, "PBE0-D3(BJ)": 263.0, "r²SCAN-D4": 256.6, "ωB97M(2)": 271.2, "CCSD(T)": 270.5}, {"member": "Zr(NHEt)(NMe2)3", "ωB97M-V": 270.8, "PBE0-D3(BJ)": 262.7, "r²SCAN-D4": 258.1, "ωB97M(2)": 272.2, "CCSD(T)": 269.7}, {"member": "Hf(NHEt)(NMe2)3", "ωB97M-V": 275.2, "PBE0-D3(BJ)": 267.3, "r²SCAN-D4": 263.3, "ωB97M(2)": 276.3, "CCSD(T)": 274.9}, {"member": "Si(NHEt)(NMe2)3", "ωB97M-V": 288.7, "PBE0-D3(BJ)": 282.4, "r²SCAN-D4": 279.0, "ωB97M(2)": 290.6, "CCSD(T)": 289.8}], "agreement": {"margin": 4.0, "all methods": {"on_each_member's_sign": {"agree": 4, "disagree": 0}, "on_each_pair's_order": {"agree": 4, "disagree": 0, "too_close_to_tell": 2}}, "PBE0-D3(BJ) against ωB97M-V": {"on_each_member's_sign": {"agree": 4, "disagree": 0}, "on_each_pair's_order": {"agree": 4, "disagree": 0, "too_close_to_tell": 2}, "mean_difference": -7.85, "mean_absolute_difference_as_percent_of_the_mean_size": 2.8, "mean_absolute_difference_in_changes_between_members_as_percent_of_their_mean_size": 15.1}, "r²SCAN-D4 against ωB97M-V": {"on_each_member's_sign": {"agree": 4, "disagree": 0}, "on_each_pair's_order": {"agree": 4, "disagree": 0, "too_close_to_tell": 2}, "mean_difference": -12.4, "mean_absolute_difference_as_percent_of_the_mean_size": 4.5, "mean_absolute_difference_in_changes_between_members_as_percent_of_their_mean_size": 32.0}, "ωB97M(2) against ωB97M-V": {"on_each_member's_sign": {"agree": 4, "disagree": 0}, "on_each_pair's_order": {"agree": 4, "disagree": 0, "too_close_to_tell": 2}, "mean_difference": 0.875, "mean_absolute_difference_as_percent_of_the_mean_size": 0.5, "mean_absolute_difference_in_changes_between_members_as_percent_of_their_mean_size": 15.3}, "CCSD(T) against ωB97M-V": {"on_each_member's_sign": {"agree": 4, "disagree": 0}, "on_each_pair's_order": {"agree": 4, "disagree": 0, "too_close_to_tell": 2}, "mean_difference": -0.475, "mean_absolute_difference_as_percent_of_the_mean_size": 0.4, "mean_absolute_difference_in_changes_between_members_as_percent_of_their_mean_size": 15.7}}}]}